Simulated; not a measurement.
{"material": "amorphous Fe₅₀Ta₅₀", "nominal_atomic_percent": {"Fe": 50.0, "Ta": 50.0}, "how_its_cells_were_made": "The learned potential PET-OMat-S 1.0 cooled 4 melts of about 100 atoms (starting temperature 2200 to 2400 K) at 17 to 19 K/ps, with its pressure corrected to DFT's, to 45% of their starting temperature, and then to 300 K in a few ps. VASP, in r²SCAN at one k-point, with collinear spin from a ferromagnetic start, then relaxed each glass's atoms and volume at 0 K. So fast a quench leaves more disorder than a real glass has, and the composition may really crystallise or unmix.", "cell": "Number 3 of 4. One cell's values scatter about the glass's.", "atoms_in_the_cell": {"Fe": 50, "Ta": 50}, "structure": {"method": "A learned potential's quench, relaxed in r²SCAN by VASP.", "cubic_cell_side_angstrom": 11.413, "positions_angstrom": {"Fe": [[1.67, 6.36, 2.21], [2.96, 4.81, 0.99], [1.52, 11.15, 1.18], [2.02, 3.36, 10.85], [4.97, 8.32, 3.8], [8.93, 6.45, 7.86], [4.44, 0.3, 8.63], [3.32, 7.12, 0.18], [6.83, 5.19, 2.25], [8.28, 4.77, 4.27], [3.09, 2.75, 5.62], [0.13, 1.75, 0.11], [9.83, 2.94, 3.58], [10.36, 4.03, 10.96], [9.11, 4.71, 1.93], [0.73, 2.79, 4.38], [7.47, 9.23, 2.8], [2.07, 0.59, 3.87], [6.77, 7.64, 7.7], [1.05, 5.71, 11.09], [9.13, 5.89, 10.54], [6.95, 10.01, 8.47], [10.72, 10.6, 6.71], [3.69, 9.39, 5.64], [8.65, 6.86, 5.54], [5.51, 6.14, 0.36], [0.13, 0.34, 8.96], [0.18, 1.32, 2.44], [9.05, 7.05, 3.23], [5.97, 8.43, 10.26], [0.13, 7.94, 3.37], [6.74, 6.8, 3.94], [5.44, 10.83, 10.6], [9.18, 10.7, 8.87], [1.84, 7.73, 9.77], [2.2, 5.23, 9.05], [10.97, 7.83, 10.59], [9.51, 2.49, 1.24], [3.31, 0.37, 6.03], [7.16, 1.38, 0.38], [2.44, 2.22, 1.71], [0.14, 10.32, 2.87], [4.22, 6.95, 9.25], [8.98, 8.84, 7.09], [6.05, 3.52, 8.73], [8.26, 11.08, 6.57], [6.33, 0.09, 2.04], [9.73, 8.97, 1.6], [5.18, 2.55, 6.79], [4.95, 10.59, 3.86]], "Ta": [[9.32, 1.43, 10.4], [5.74, 0.11, 6.44], [4.89, 7.05, 5.93], [2.22, 0.85, 10.42], [7.05, 5.08, 6.72], [9.61, 9.41, 4.44], [11.17, 5.35, 3.94], [7.4, 2.64, 2.79], [7.48, 0.11, 4.23], [2.77, 9.25, 2.89], [6.72, 5.98, 9.51], [3.91, 0.15, 1.53], [0.99, 1.43, 6.59], [7.74, 10.28, 11.37], [6.82, 9.07, 5.59], [10.86, 10.45, 11.04], [1.15, 9.72, 5.37], [2.16, 10.51, 8.09], [8.73, 3.83, 8.76], [11.18, 5.91, 8.72], [4.92, 3.45, 1.7], [4.36, 4.53, 10.26], [7.71, 7.24, 0.83], [1.08, 8.48, 0.89], [0.43, 3.86, 1.68], [10.07, 4.03, 6.26], [11.27, 8.94, 8.43], [2.71, 4.18, 3.63], [4.84, 1.87, 10.78], [0.23, 3.04, 8.94], [4.37, 6.37, 2.58], [7.02, 1.23, 8.85], [4.03, 4.9, 7.14], [9.25, 0.12, 2.03], [4.63, 9.17, 8.0], [9.67, 1.47, 7.53], [1.35, 4.61, 6.44], [3.1, 2.57, 8.3], [7.57, 2.47, 5.82], [5.47, 4.38, 4.5], [5.32, 8.95, 1.37], [4.86, 1.68, 4.06], [11.09, 7.16, 6.06], [2.2, 7.43, 7.35], [10.35, 0.8, 4.76], [7.37, 3.81, 11.32], [2.32, 6.91, 4.65], [3.25, 9.64, 10.79], [8.72, 8.26, 9.67], [10.58, 6.48, 1.24]]}}, "density": {"method": "The volume that VASP's r²SCAN gave after the learned potential's quench.", "known_error": "Against 31 measured amorphous metals it was 3% high on average, and its root-mean-square error in a change was 9%.", "g_per_cm3": 13.2}}